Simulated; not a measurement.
{"formula": "Bi3ScO6", "space_group": "R-3", "property": "point defect", "of": {"defect": "Pb on Bi's site"}, "method": {"name": "r²SCAN supercell at one k-point, searched from several starting structures in PBEsol, relaxed in VASP, given its energies by single points in our DFT code, corrected for its size, and set against HSE06's band edges", "program": "VASP 6.6.1 for the supercells' structures, with our DFT code for their energies, our DFT code for the band edges and the permittivity, and pydefect 0.10.1 for the correction", "known_error": "Twenty-four acceptors' levels were 0.26 eV from measured ones on average, and mostly too deep; formation energies were 0.5 eV off for Schottky and Frenkel pairs, nearly all in halides, and a like calculation of neutral oxygen vacancies was 0.8 eV off. All those tests but the oxygen vacancies' had VASP's energies for the supercells, and not our DFT code's. The cells weren't relaxed again in our DFT code, which would usually change the energies only slightly."}, "notes": ["Charges from +1 to −1 were calculated, in a supercell of 60 atoms whose images lie 10.2 Å apart. There, at one mean-value k-point, away from Γ, VASP relaxed nine defect structures with PBEsol, and then, with r²SCAN, the best at each charge that the defect held. A relaxation stops, often at its first step in the second functional, once it is predicted to gain under 4 meV more in the first or 8 meV in the second, and that gain is counted. One that runs out of steps may have up to 50 meV left. The size correction (after Kumagai and Oba) uses a static permittivity of 19 to 36 by axis.", "Spin–orbit coupling is left out, and could move a level in the 6p shell of Pb by half an eV or more, though hardly one in its 6s shell.", "Only the nearest neighbours are listed, so longer bonds may be left out. In such a compound of Bi, HSE06's gap may be too wide as well as too narrow, and the levels' depths err with it. The edges' error also passes into the formation energies of charged states, and of those with a shallow or localised carrier.", "The remaining notes are on the crystal's structure and ground state.", "With spin–orbit coupling a gap in r²SCAN is usually too narrow, so it needn't be nearer the real one than the gap without."], "caution": "Some of these results are doubtful; see the notes after them.", "values": {"host_band_gap_eV": 3.46, "stable_charges": [1, -1], "transition_levels": [{"charges": "+1/-1", "above_valence_band_eV": 1.01, "below_conduction_band_eV": 2.45}], "formation_energy_with_fermi_level_at_valence_band_top_eV": {"+1": -0.35, "-1": 1.67}, "formation_energy_with_fermi_level_in_mid_gap_eV": -0.06, "growth_for_these_energies": {"favours_the_defect": "most", "chemical_potentials_from_elements_at_0_K_eV": {"Pb": -1.4, "Bi": -1.56}, "in_equilibrium_with": ["the phases into which the crystal would decompose, in its place", "O₂ gas at 1000 K and 1 bar", "solid Bi₂O₃ from the Materials Project", "solid PbO from the Materials Project"]}}, "structure": {"cell": {"a": 10.219, "c": 10.647}, "sites": [["Bi", "18f", 0.0488, 0.2577, 0.2023], ["Sc", "3a", 0, 0, 0], ["Sc", "3b", 0, 0, 0.5], ["O", "18f", 0.0213, 0.1723, 0.8767], ["O", "18f", 0.0533, 0.1965, 0.3928]], "relaxed_in": "r²SCAN", "starting_structure": "a calculated one from the Alexandria database"}, "ground_state": {"method": "r²SCAN", "program": "our DFT code", "energy_above_hull_meV_per_atom": 59, "magnetic_order": "none"}, "notes_on_the_results": {"notes": ["Aligned by the mean electrostatic potential, HSE06's valence-band top lies 0.45 eV below r²SCAN's, and its conduction-band bottom 0.22 eV above r²SCAN's, whose gap is 2.79 eV with the supercell's settings. These values leave out spin–orbit coupling, which narrows the ground state's gap by 0.24 eV. Unless it is said below, a deep level stays put while those edges move, so its depth changes by that edge's shift.", "The formation energies and levels are from single points in our DFT code with r²SCAN, at the same k-point, on the structures that VASP relaxed: the perfect cell's and the defect's at charges of +1, 0 and −1, and also as the trapped hole distorts it. The elements' energies are our DFT code's too, as the chemical potentials are. The structures, the spins, the orbitals that decide which states count and the relaxation that follows a capture are VASP's. So are r²SCAN's own gap and band edges above.", "The level (+1/−1) takes more than one electron at once (negative U), and there the charge 0 lies 0.19 eV higher with its hole self-trapped (and its self-interaction taken out).", "At a charge of −1, it has 5 O at 2.30 to 2.66 Å, where Bi had 5 O at 2.13 to 2.68 Å. At a charge of +1, it has 6 O at 2.16 to 2.33 Å, where Bi had 4 O at 2.13 to 2.40 Å.", "These energies put the crystal 59 meV per atom above its competing phases of other formulas, so it is taken as level with them, which narrows the chemical potentials' range or fixes them.", "The following capture's numbers are only for information, and aren't settled, since one of its two states is never stable. At a charge of 0 the defect can capture an electron from the conduction-band bottom, which frees 2.64 eV. The atoms then move, by 2.5 amu^½ Å in mass-weighted distance, and give 0.89 eV to phonons, so the emission peaks at 1.75 eV. Of that relaxation, 0.30 eV is the correction for the cell's size, mostly for the ions' polarisation beyond it. The motion and its forces are only those within the cell. By the forces that set off that motion, the phonons' mean energy is 54 meV, and so the Huang–Rhys factor is 17. That makes the band 0.52 eV wide at half its height in the cold, and 0.59 eV at 300 K. The two states' parabolas cross 0.86 eV up, which is the classical barrier to capture without light. Any error in HSE06's gap passes into these energies. This capture is at the level (0/−1), 0.82 eV above the valence-band top and 2.64 eV below the conduction-band bottom. That isn't among the levels above, since the state at a charge of 0 misses being stable by 0.19 eV where it comes nearest. In that state the hole traps itself. 30% of its orbital is on one Pb, with 53% in all on six O nearby. The Pb's 4 bonds to O, of 2.30 to 2.59 Å, shorten by between 0.09 and 0.15 Å.", "With the Fermi level at the valence-band top, the formation energy is 0.86 eV at a charge of 0. By these runs that charge is never stable.", "O₂ is taken as no richer than at 1000 K and 1 bar, and all else is at 0 K. With the Fermi level less than 0.35 eV above the valence-band top, or less than 1.79 eV below the conduction-band bottom, its energy is below zero, so it would form until it had pushed the Fermi level back. No growth is in equilibrium with so unstable a crystal. Its own atoms' chemical potentials are on average 0.06 eV higher than those that are used, and one element's may be many times that, which would shift the formation energies, but not the levels.", "The remaining notes are on the crystal's structure and ground state.", "Without spin–orbit coupling, a wide gap in r²SCAN of an oxide of Bi is typically within about 10% of the measured edge of absorption."]}, "run_times": {"this_property": ["Our DFT code, r²SCAN single point (20 atoms, 54 k-points): 15 s on 4 vCPUs (Intel Xeon 6975P-C).", "Our DFT code, HSE06 single point with band energies (20 atoms, 54 k-points, bands at 1 k-point): 1.8 min on 16 vCPUs (AMD EPYC).", "Our DFT code, r²SCAN single point with band energies (20 atoms, 81 k-points, bands at 4 k-points): 17 s on 4 vCPUs (AMD EPYC).", "Our DFT code, r²SCAN DFPT Γ-point phonons, permittivity and Born charges with their ground state (20 atoms, 54 k-points, further k-points of its own for the field's response): 67 s on 16 vCPUs (AMD EPYC).", "pydefect, finite-size charge corrections, 16 runs: 2 to 3 s each on 4 vCPUs (AMD EPYC), summing to 44 s.", "Our DFT code, r²SCAN single point, 5 runs (60 atoms, 1 k-point): from 23 s (charged cell) to 2.0 min (spin-polarised) on 4 vCPUs (Intel Xeon), summing to 3.9 min.", "Our DFT code, r²SCAN single point with band energies (20 atoms, 81 k-points, bands at 13 k-points): 31 s on 4 vCPUs (Intel Xeon).", "Its runs, timed or not, include those on the perfect crystal, and any on an element, but not those behind its hull of competing phases."]}}